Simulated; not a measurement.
{"formula": "ZrNbNi", "space_group": "P2_1/m", "property": "Bader charges", "method": {"name": "r²SCAN, with Bader's analysis of the density", "program": "our DFT code", "known_error": "In our tests on over 100 crystals, our DFT code's and VASP's mean charges of an element differed by 0.01 e in the median, and by about 0.3 e at most, in perchlorates, where our DFT code's match a calculation with all the electrons."}, "notes": ["A Bader charge is not an oxidation state: in a salt it's usually smaller, and in an alloy it also counts how the atoms share the space.", "Our own script averages the atoms' charges, and gives any maximum of the density on a bond between two like atoms of a non-metal or metalloid to those atoms.", "Electrons between the atoms, as in an electride, count as an atom's unless the density has a maximum there."], "structure": {"cell": {"a": 3.206, "b": 4.28, "c": 7.535, "beta": 93.61}, "sites": [["Zr", "2e", 0.216, 0.25, 0.1465], ["Nb", "2e", 0.752, 0.25, 0.506], ["Ni", "2e", 0.2825, 0.25, 0.7828]], "relaxed_in": "r²SCAN", "starting_structure": "a calculated one from the Alexandria database"}, "values": {"mean_charges_e": {"Zr": 1.35, "Nb": 0.21, "Ni": -1.57}, "mean_basin_volumes_Å3": {"Zr": 15.4, "Nb": 16.8, "Ni": 19.4}}, "ground_state": {"method": "r²SCAN", "program": "our DFT code", "energy_above_hull_meV_per_atom": 84, "magnetic_order": "none"}, "run_times": {"this_property": ["Our DFT code, r²SCAN single point with Bader charges (6 atoms, 840 k-points): 77 s on 4 vCPUs (Intel Xeon)."]}}